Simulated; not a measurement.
{"formula": "Ba4Ru3O10", "space_group": "Cmce", "property": "the elastic constants, and the bulk, shear and Young's moduli", "method": {"name": "small strains, starting from the crystal as relaxed in BEEF-vdW", "program": "VASP 6.6.1", "run_in": "BEEF-vdW", "as_run": ["VASP strained the relaxed crystal, in BEEF-vdW."], "in_general": "The cell is strained slightly along each independent direction, its atoms are relaxed, and the elastic constants are read from the stresses, in the ground state's own method and magnetic order. The moduli are Hill's means for a dense polycrystal at 0 K. They say how a perfect crystal gives at first, and nothing of when it yields or breaks. Our DFT code, VASP or ABINIT gives the forces and stresses, and our own scripts fit the constants to them. Outside our DFT code they also relax the atoms, and they correct VASP's stress for its cutoff."}, "notes": ["VASP strained the relaxed crystal, in BEEF-vdW."], "structure": {"cell": {"a": 5.846, "b": 13.385, "c": 13.306}, "sites": [["Ba", "8f", 0, 0.0347, 0.3607], ["Ba", "8f", 0, 0.2389, 0.1116], ["Ru", "4a", 0, 0, 0], ["Ru", "8f", 0, 0.1242, 0.8504], ["O", "8e", 0.25, 0.3788, 0.25], ["O", "8f", 0, 0.0352, 0.1521], ["O", "8f", 0, 0.2309, 0.3518], ["O", "16g", 0.2291, 0.1111, 0.9639]], "relaxed_in": "BEEF-vdW", "starting_structure": "a calculated one from the Materials Project"}, "values": {"bulk_modulus_in_GPa": 93, "shear_modulus_in_GPa": 41, "Young's_modulus_in_GPa": 108}, "notes_on_the_results": {"notes": ["Elastic constants in GPa (atoms relaxed under strains of about 1%, x along a and y in the plane of a and b): C₁₁ = 159, C₁₂ = 67.7, C₁₃ = 55.4, C₂₂ = 166, C₂₃ = 68.9, C₃₃ = 132, C₄₄ = 46.9, C₅₅ = 35.7, C₆₆ = 37.7.", "A polycrystal, by Hill's mean: bulk modulus 92.8 GPa, shear modulus 41.4 GPa, Young's modulus 108 GPa, Poisson's ratio 0.31."]}, "run_times": {"this_calculation": ["The learned potential PET-OMat, finite-difference Hessian to precondition DFT's relaxation, 7 runs (34 atoms): 11 to 16 s each on 4 vCPUs, summing to 99 s.", "VASP, BEEF-vdW relaxation in a fixed cell for the elastic constants, 7 runs (34 atoms, 500 k-points, spin-polarised): from 2.4 h (2 steps) to 8.0 h (5 steps) on 32 vCPUs, summing to 36 h.", "VASP, BEEF-vdW single point for the elastic constants (34 atoms, 500 k-points, spin-polarised): 1.7 h on 32 vCPUs (AMD EPYC).", "Together these used 1211 vCPU-hours."]}}